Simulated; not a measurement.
{"material": "amorphous HfO₂", "defect": "Au in place of Hf", "method": "These results are calculated by density functional theory, in the hybrid HSE06 unless a key names another functional. The film is modelled by 6 periodic cells, with no surface, which were chosen from 12 for a low energy and a wide gap. First the learned potential PET-MAD-S 1.6 quenched them from the melt at about 70 K/ps, with springs to keep hot anions from pairing. r²SCAN then aged each by keeping whichever of over 100 local disturbances lowered it, and r²SCAN+rVV10 relaxed it to zero stress. Plain r²SCAN then relaxed its atoms once more. Each site is a random Hf atom of a cell. The film only relaxes about the defect, and isn't melted or annealed with it, so an impurity that was there during growth may be bonded otherwise. Our plane-wave PAW DFT code relaxed each charge at fixed volume and spin, first in r²SCAN (500 eV) from distorted starts and from the neighbouring charges' structures, and then in HSE06 (450 eV) from the best of those, at Γ. Spin–orbit coupling and zero-point motion are left out. Charged cells have Kumagai and Oba's correction, and vertical levels that of Gake et al., both in our own code, with the film's dielectric constants from perturbation theory in r²SCAN, at Γ in one to three of its cells.", "known_error": "In our tests, mostly on vacancies, H and main-group guests in oxides and nitrides, a site's thermodynamic level in HSE06 moved by 0.05 eV in VASP at the same structures (root mean square), by 0.2 in a cell four times as large, and by 0.2 with 60% more starts, which moved a mean of six sites by 0.1. Most hardly moved, and a few by 1 eV or more. Those starts moved HSE06's vertical levels by 0.4 eV, and formation energies in both HSE06 and r²SCAN by 0.2, apart from two sites in Si₃N₄. Where we compared them, HSE06's gaps of such cells lay from about 1.5 eV under measured ones (SiO₂ and AlN) to about 1 over (Nb₂O₅), so whether a level near an edge is in a real film's gap isn't settled.", "check_against_measurements": "In HSE06, eleven vertical levels in amorphous oxides were 0.9 eV from measured absorption, photoemission and detrapping energies (root mean square), which misses our bar of 0.6, though an absorption also has the attraction that these leave out. The error in a change was 1.2 eV, against 2.1 for predicting none. HSE06's thermodynamic levels in two silicate glasses failed against redox potentials in melts: under 80% of pairs were in order, and changes were worse than predicting none. A melt compensates each charge and these cells don't, and the errors follow the defect's charge, by about 1 eV for each unit.", "definitions": "A level is the Fermi level at which two relaxed charges are equal in energy, whatever barrier lies between them. A vertical level keeps the atoms of its first charge, and has no attraction between electron and hole. Each method's edges are its own highest filled and lowest empty levels of the same cell with nothing added. They can be tail states, and they and the film's own traps can lie on the miscoordinated atoms that a fast quench leaves. U is the level at which a charge gains an electron less that at which it loses one. It is given only at sites where every carrier is on or beside the defect, and the spin on the Au changes in both steps with no bond between anions made or broken, so its mean needn't be the difference of the mean levels. A carrier counts as spread if under about half of it lies in a sphere of 15 atoms' volume. So small a cell can't hold a shallow, hydrogen-like state. A state with no unpaired electron is spin-restricted. Each method has its own state of each charge, which is the lowest that it found, except that one with a spread carrier has to be 0.7 eV lower to count, and one with a carrier trapped elsewhere 0.5 eV. Charges that weren't tried can be lower, as the film itself can trap further carriers. A bond is any contact within 0.45 Å of the covalent radii's sum that no third atom bridges at over 80°. Formation energies have the Fermi level at the method's own valence edge, and exchange atoms with fcc Au and hcp Hf. They leave out what the glass itself gained, where undoing the defect shows a gain. If the Au held all the change, its formal valence would be the charge plus 4. An atom's spin or share is that in its Voronoi cell.", "charges_tried": ["0", "−1", "−2", "−3"], "site": "2 of 6", "place_angstrom": [1.67, 3.96, 5.41], "bonds_of_the_Hf_that_was_there_in_r2scan": "O at 2.05, O at 2.06, O at 2.10, O at 2.14, O at 2.14, O at 2.17, O at 2.27 Å", "the_host_cells_atoms_by_number_of_bonds_in_r2scan": {"Hf": {"6": 9, "7": 20, "8": 6, "9": 1}, "O": {"2": 1, "3": 37, "4": 32, "5": 2}}, "structure_before_relaxing_made_from_the_r2scan_host": {"lattice_angstrom": [[10.716, 0.198, -0.135], [0.195, 10.856, 0.181], [-0.131, 0.181, 10.721]], "positions_angstrom": {"Hf1": [6.84, 9.04, 3.73], "Hf2": [1.4, 0.49, 5.13], "Hf3": [10.37, 1.7, 2.47], "Hf4": [6.75, 5.89, 2.44], "Hf5": [5.94, 1.47, 8.75], "Hf6": [9.3, 11.17, 10.78], "Hf7": [10.06, 5.91, 7.61], "Hf8": [9.34, 3.9, 4.69], "Hf9": [2.89, 4.46, 9.14], "Hf10": [5.9, 4.32, 7.35], "Hf11": [5.94, 4.17, 10.67], "Hf12": [2.96, 1.64, 7.52], "Hf13": [10.06, 9.2, 4.92], "Hf14": [5.26, 6.97, 9.06], "Hf15": [3.14, 9.58, 9.57], "Hf16": [7.66, 6.71, 5.67], "Hf17": [6.6, 9.41, 0.5], "Hf18": [2.44, 4.19, 1.81], "Hf19": [4.82, 9.37, 6.46], "Hf20": [9.97, 4.2, 0.06], "Hf21": [1.61, 8.99, 2.24], "Hf22": [10.19, 6.52, 2.88], "Hf23": [7.77, 9.19, 8.01], "Hf24": [6.88, 1.93, 2.2], "Hf25": [0.23, 10.12, 8.13], "Hf26": [4.4, 6.13, 4.87], "Hf27": [4.11, 7.13, 1.28], "Hf28": [2.0, 7.46, 6.84], "Hf29": [1.72, 1.21, 0.14], "Hf30": [8.98, 7.84, 10.76], "Hf31": [9.47, 2.66, 7.6], "Hf32": [4.57, 2.64, 4.63], "Hf33": [1.31, 6.86, 10.36], "Hf34": [4.22, 10.75, 2.73], "Hf35": [7.54, 0.67, 5.51], "O36": [5.91, 6.32, 6.53], "O37": [1.08, 9.46, 6.24], "O38": [8.3, 10.36, 4.19], "O39": [10.89, 7.74, 1.1], "O40": [1.42, 5.94, 8.25], "O41": [3.9, 3.96, 0.49], "O42": [8.36, 4.91, 6.44], "O43": [4.77, 8.72, 10.52], "O44": [1.63, 2.27, 1.87], "O45": [2.92, 12.92, 5.52], "O46": [9.86, 4.17, 8.78], "O47": [5.77, 6.01, 0.48], "O48": [3.08, 4.05, 3.8], "O49": [10.38, 2.18, 0.23], "O50": [2.34, 2.45, 9.4], "O51": [8.77, 2.79, 3.06], "O52": [10.02, 6.48, 9.68], "O53": [5.26, 10.09, 4.49], "O54": [4.22, 5.5, 7.98], "O55": [8.57, 6.46, 1.55], "O56": [6.48, 1.84, 4.32], "O57": [3.57, 8.38, 7.98], "O58": [6.67, 10.97, 7.29], "O59": [7.33, 10.84, 9.79], "O60": [0.13, 5.08, 4.43], "O61": [7.0, 8.8, 5.87], "O62": [0.42, 2.4, 4.34], "O63": [8.83, 2.14, 5.75], "O64": [1.35, 4.74, 10.56], "O65": [10.68, 10.97, 4.02], "O66": [6.36, 8.0, 1.96], "O67": [7.37, 2.75, 7.96], "O68": [8.59, 9.35, 1.06], "O69": [3.64, 8.67, 2.54], "O70": [2.53, 3.62, 7.25], "O71": [4.54, 1.8, 2.78], "O72": [8.55, 0.98, 1.52], "O73": [10.65, 4.05, 6.44], "O74": [2.51, 5.83, 5.66], "O75": [3.22, 0.0, 0.67], "O76": [6.55, 5.36, 8.98], "O77": [4.63, 5.95, 2.85], "O78": [8.79, 7.82, 4.11], "O79": [1.26, 8.44, 8.75], "O80": [4.18, 0.38, 8.78], "O81": [0.54, 10.55, 1.32], "O82": [3.32, 10.74, 6.54], "O83": [2.19, -0.24, 3.37], "O84": [8.21, 5.38, 3.88], "O85": [5.37, 4.34, 5.25], "O86": [2.31, 6.24, 1.68], "O87": [6.34, 3.89, 2.11], "O88": [6.27, 7.04, 4.18], "O89": [4.9, 2.24, 6.76], "O90": [5.87, 8.63, 8.04], "O91": [10.81, 4.87, 1.8], "O92": [6.27, 1.91, 0.17], "O93": [0.72, 1.14, 7.0], "O94": [8.09, 4.01, 0.23], "O95": [6.27, 10.57, 2.16], "O96": [10.72, 7.36, 6.23], "O97": [2.37, 8.43, 0.4], "O98": [3.75, 7.97, 5.53], "O99": [9.25, 10.14, 6.7], "O100": [8.51, 7.34, 7.49], "O101": [0.61, 8.02, 3.7], "O102": [9.55, 9.42, 9.36], "O103": [4.92, 3.32, 8.99], "O104": [7.22, 8.08, 9.89], "O105": [3.35, 6.57, 10.04], "O106": [1.63, 10.9, 9.43], "O107": [9.58, 1.03, 8.72], "Au108": [1.67, 3.96, 5.41]}}, "gap_in_hse06_ev": 5.43, "gap_in_r2scan_ev": 4.33, "levels": [{"charges": "0/−1", "above_valence_edge_in_hse06_ev": 0.58, "below_conduction_edge_in_hse06_ev": 4.86, "above_valence_edge_in_r2scan_ev": 0.01, "notes_on_hse06": ["Here the spin changes on the atoms beside the Au, and hardly on the Au itself."]}, {"charges": "−1/−2", "above_valence_edge_in_hse06_ev": 2.67, "below_conduction_edge_in_hse06_ev": 2.76, "above_valence_edge_in_r2scan_ev": 1.98}, {"charges": "−2/−3", "above_valence_edge_in_hse06_ev": 2.46, "below_conduction_edge_in_hse06_ev": 2.97, "above_valence_edge_in_r2scan_ev": 1.69}, {"charges": "−1/−3", "above_valence_edge_in_hse06_ev": 2.56, "below_conduction_edge_in_hse06_ev": 2.87, "above_valence_edge_in_r2scan_ev": 1.83}], "vertical_levels": [{"from_charge": "0", "to_charge": "−1", "above_valence_edge_in_hse06_ev": 2.93, "below_conduction_edge_in_hse06_ev": 2.5}, {"from_charge": "−1", "to_charge": "−2", "above_valence_edge_in_hse06_ev": 4.1, "below_conduction_edge_in_hse06_ev": 1.33}, {"from_charge": "−2", "to_charge": "−1", "above_valence_edge_in_hse06_ev": 1.35, "below_conduction_edge_in_hse06_ev": 4.08}, {"from_charge": "−2", "to_charge": "−3", "above_valence_edge_in_hse06_ev": 4.36, "below_conduction_edge_in_hse06_ev": 1.07}, {"from_charge": "−3", "to_charge": "−2", "above_valence_edge_in_hse06_ev": 0.89, "below_conduction_edge_in_hse06_ev": 4.54}], "u_by_charge_in_hse06_ev": {"−2": -0.21}, "states_in_hse06": [{"charge": "0", "unpaired_electrons": 1, "carriers": "on or beside the defect", "lowest_of_the_charges_tried_at_fermi_levels": "below 0.58 eV", "formation_energy_in_r2scan_ev": 12.68, "bonds_of_the_added_Au": "O at 1.95, O at 2.00, O at 2.02, O at 2.05 Å", "atoms_with_most_spin": [{"atom": "O70", "spin": 0.75, "from_the_added_atom_angstrom": 2.6, "bonds": "Hf at 2.09, Hf at 2.12 Å"}, {"atom": "O50", "spin": 0.17, "from_the_added_atom_angstrom": 4.6, "bonds": "Hf at 2.00, Hf at 2.08, Hf at 2.20 Å"}], "other_minima": [{"uncorrected_energy_over_this_in_hse06_ev": 0.08, "unpaired_electrons": 1, "carriers": "some trapped elsewhere in the film"}, {"uncorrected_energy_over_this_in_hse06_ev": 0.47, "unpaired_electrons": 1}], "unpaired_electrons_tried_in_either_method": [1, 3], "starts": {"HSE06": 4, "r²SCAN": 23}, "largest_force_ev_per_angstrom": 0.046, "relaxed_positions_of_atoms_that_moved_over_0.15_angstrom": {"Hf2": [1.28, 0.51, 5.02], "Hf3": [10.3, 1.93, 2.42], "Hf4": [7.09, 5.74, 2.12], "Hf5": [6.08, 1.49, 8.82], "Hf8": [9.01, 4.14, 4.71], "Hf12": [3.05, 1.4, 7.57], "Hf13": [9.99, 9.24, 4.77], "Hf15": [3.5, 9.53, 9.2], "Hf16": [7.46, 6.83, 5.73], "Hf18": [2.4, 4.04, 1.76], "Hf19": [4.86, 8.85, 6.33], "Hf20": [10.0, 4.33, -0.01], "Hf21": [1.75, 9.1, 1.96], "Hf22": [10.86, 6.5, 2.57], "Hf26": [4.19, 6.04, 4.61], "Hf28": [1.89, 7.4, 6.72], "Hf29": [1.61, 1.07, 0.03], "Hf31": [9.63, 2.64, 7.54], "Hf33": [1.38, 6.98, 10.02], "O36": [5.89, 6.64, 6.97], "O37": [1.01, 9.52, 6.1], "O39": [11.13, 7.79, 0.81], "O42": [8.22, 5.02, 6.49], "O44": [1.68, 2.14, 1.77], "O45": [3.2, 12.38, 5.56], "O49": [10.28, 2.3, 0.24], "O51": [8.7, 2.97, 3.06], "O54": [4.23, 5.32, 8.02], "O55": [9.02, 6.56, 1.67], "O56": [6.5, 1.94, 4.43], "O57": [3.61, 7.87, 7.96], "O58": [6.94, 11.14, 7.46], "O60": [-0.54, 5.39, 4.25], "O61": [6.96, 8.99, 6.06], "O65": [10.56, 11.14, 3.91], "O66": [6.6, 7.86, 2.05], "O70": [2.42, 3.39, 7.41], "O73": [10.6, 4.22, 6.24], "O74": [2.35, 5.67, 5.58], "O75": [2.99, -0.08, 0.86], "O77": [4.85, 5.88, 2.76], "O78": [8.5, 7.95, 4.3], "O79": [1.23, 8.42, 8.52], "O80": [4.31, 0.51, 9.03], "O81": [0.49, 10.52, 1.07], "O82": [3.52, 10.28, 7.12], "O84": [7.52, 5.4, 4.06], "O85": [5.19, 4.47, 5.42], "O86": [2.26, 6.14, 2.12], "O88": [5.76, 7.44, 4.62], "O90": [5.68, 8.95, 8.26], "O91": [10.96, 4.51, 1.83], "O92": [6.55, 1.96, 0.18], "O94": [8.09, 4.53, 0.51], "O97": [2.54, 8.39, 0.15], "O98": [3.39, 7.81, 5.38], "O101": [0.53, 8.22, 3.46], "O105": [3.35, 6.39, 10.12], "O106": [1.9, 10.83, 9.22], "O107": [9.78, 1.08, 8.79], "Au108": [1.48, 4.0, 5.09]}}, {"charge": "−1", "unpaired_electrons": 0, "carriers": "on or beside the defect", "lowest_of_the_charges_tried_at_fermi_levels": "above 0.58 eV and below 2.56 eV", "formation_energy_in_r2scan_ev": 12.69, "correction_included_in_hse06_ev": 0.07, "bonds_of_the_added_Au": "O at 1.94, O at 2.00, O at 2.00, O at 2.02 Å", "other_minima": [{"uncorrected_energy_over_this_in_hse06_ev": 0.73, "unpaired_electrons": 0}], "unpaired_electrons_tried_in_either_method": [0, 2], "starts": {"HSE06": 2, "r²SCAN": 28}, "largest_force_ev_per_angstrom": 0.035, "relaxed_positions_of_atoms_that_moved_over_0.15_angstrom": {"Hf1": [6.79, 9.1, 3.87], "Hf2": [1.33, 0.49, 4.93], "Hf3": [10.27, 1.9, 2.37], "Hf4": [7.13, 5.73, 2.14], "Hf5": [6.25, 1.55, 8.8], "Hf6": [9.15, 11.45, 10.59], "Hf8": [9.14, 4.11, 4.8], "Hf9": [2.9, 4.37, 9.33], "Hf10": [5.55, 4.31, 7.29], "Hf12": [3.03, 1.29, 7.68], "Hf13": [9.94, 9.36, 4.81], "Hf14": [5.36, 6.85, 9.05], "Hf15": [3.74, 9.52, 9.28], "Hf16": [7.47, 6.79, 5.75], "Hf17": [6.71, 9.32, 0.7], "Hf18": [2.31, 4.01, 1.78], "Hf19": [4.86, 8.82, 6.35], "Hf20": [9.95, 4.4, 0.03], "Hf21": [1.74, 9.12, 1.9], "Hf22": [10.88, 6.55, 2.64], "Hf25": [0.37, 10.05, 8.08], "Hf26": [4.14, 6.1, 4.48], "Hf28": [1.95, 7.22, 6.79], "Hf29": [1.55, 1.01, -0.04], "Hf30": [9.15, 8.02, 10.76], "Hf31": [10.04, 2.54, 7.73], "Hf33": [1.42, 6.97, 10.04], "Hf34": [4.08, 10.83, 3.02], "Hf35": [7.57, 1.0, 5.8], "O36": [5.88, 6.53, 7.03], "O37": [0.99, 9.56, 6.1], "O38": [8.13, 10.54, 4.41], "O39": [11.2, 7.78, 0.81], "O40": [1.43, 5.76, 8.24], "O41": [3.87, 3.81, 0.49], "O42": [8.43, 5.1, 6.48], "O43": [4.94, 8.58, 10.66], "O44": [1.65, 2.12, 1.72], "O45": [3.4, 12.02, 4.78], "O49": [10.24, 2.39, 0.26], "O50": [2.05, 2.51, 9.12], "O51": [8.72, 2.9, 3.18], "O53": [5.11, 9.98, 4.62], "O54": [3.99, 5.34, 8.02], "O55": [9.07, 6.56, 1.66], "O56": [6.45, 1.96, 4.43], "O57": [3.57, 7.89, 8.05], "O58": [6.76, 11.01, 7.44], "O59": [7.25, 10.69, 9.9], "O60": [-0.41, 5.34, 4.3], "O61": [6.94, 8.86, 6.12], "O62": [0.57, 2.37, 4.34], "O63": [9.05, 2.31, 6.0], "O65": [10.53, 11.17, 3.93], "O66": [6.67, 7.85, 2.14], "O67": [8.34, 1.86, 8.82], "O70": [3.95, 2.68, 6.6], "O71": [4.71, 1.82, 2.65], "O73": [10.81, 4.16, 6.35], "O74": [2.43, 5.57, 5.63], "O75": [2.94, -0.09, 0.91], "O76": [6.47, 5.09, 8.99], "O77": [4.92, 5.86, 2.7], "O78": [8.53, 7.98, 4.37], "O79": [1.06, 8.25, 8.51], "O80": [4.41, 0.56, 9.04], "O81": [0.46, 10.58, 1.1], "O82": [3.65, 10.34, 7.07], "O83": [1.98, -0.53, 3.3], "O84": [7.64, 5.38, 4.07], "O85": [5.17, 4.57, 5.26], "O86": [2.28, 6.13, 2.27], "O88": [5.75, 7.39, 4.65], "O89": [6.6, 2.62, 7.04], "O90": [5.67, 8.86, 8.31], "O91": [10.94, 4.52, 1.85], "O92": [6.56, 1.97, 0.17], "O93": [1.01, 1.16, 6.92], "O94": [8.05, 4.55, 0.51], "O95": [6.2, 10.5, 2.27], "O97": [2.61, 8.37, 0.1], "O98": [3.36, 7.79, 5.42], "O99": [9.29, 10.31, 6.79], "O101": [0.43, 8.27, 3.45], "O102": [9.55, 9.6, 9.32], "O103": [4.86, 3.17, 9.02], "O104": [7.35, 7.98, 9.9], "O105": [3.39, 6.34, 10.19], "O106": [2.12, 10.69, 9.19], "O107": [10.55, 1.03, 9.04], "Au108": [1.56, 3.92, 5.12]}}, {"charge": "−2", "unpaired_electrons": 1, "carriers": "on or beside the defect", "formation_energy_in_r2scan_ev": 14.67, "correction_included_in_hse06_ev": 0.3, "bonds_of_the_added_Au": "O at 2.00, O at 2.07, O at 2.19, O at 2.27 Å", "atoms_with_most_spin": [{"atom": "Au108", "spin": 0.53}, {"atom": "O73", "spin": 0.14, "from_the_added_atom_angstrom": 2.2, "bonds": "Hf at 2.16, Au at 2.19, Hf at 2.20, Hf at 2.23 Å"}, {"atom": "O48", "spin": 0.13, "from_the_added_atom_angstrom": 2.3, "bonds": "Hf at 2.04, Hf at 2.05, Au at 2.27, Hf at 2.39 Å"}], "unpaired_electrons_tried_in_either_method": [1], "starts": {"HSE06": 1, "r²SCAN": 21}, "largest_force_ev_per_angstrom": 0.023, "relaxed_positions_of_atoms_that_moved_over_0.15_angstrom": {"Hf2": [1.32, 0.5, 4.91], "Hf3": [10.28, 1.85, 2.38], "Hf4": [7.13, 5.73, 2.14], "Hf5": [6.25, 1.54, 8.8], "Hf6": [9.16, 11.44, 10.59], "Hf8": [9.14, 4.1, 4.82], "Hf9": [2.91, 4.37, 9.32], "Hf10": [5.58, 4.31, 7.29], "Hf12": [3.03, 1.3, 7.66], "Hf13": [9.95, 9.33, 4.82], "Hf15": [3.75, 9.52, 9.26], "Hf16": [7.46, 6.79, 5.74], "Hf17": [6.72, 9.31, 0.69], "Hf18": [2.35, 4.01, 1.78], "Hf19": [4.87, 8.8, 6.34], "Hf20": [9.96, 4.41, 0.06], "Hf21": [1.75, 9.12, 1.9], "Hf22": [10.9, 6.53, 2.66], "Hf25": [0.37, 10.05, 8.08], "Hf26": [4.13, 6.08, 4.47], "Hf28": [1.95, 7.22, 6.75], "Hf29": [1.56, 1.01, -0.05], "Hf30": [9.16, 8.01, 10.77], "Hf31": [10.01, 2.55, 7.73], "Hf33": [1.42, 6.97, 10.02], "Hf34": [4.09, 10.83, 3.02], "Hf35": [7.55, 0.98, 5.79], "O36": [5.87, 6.57, 7.02], "O37": [1.0, 9.55, 6.11], "O38": [8.12, 10.54, 4.41], "O39": [11.21, 7.78, 0.81], "O40": [1.44, 5.75, 8.23], "O42": [8.34, 5.08, 6.48], "O43": [4.94, 8.59, 10.65], "O44": [1.68, 2.12, 1.7], "O45": [3.4, 12.03, 4.76], "O48": [3.27, 4.03, 3.61], "O49": [10.24, 2.39, 0.28], "O50": [2.07, 2.51, 9.11], "O51": [8.73, 2.89, 3.18], "O53": [5.13, 9.99, 4.61], "O54": [4.01, 5.34, 8.02], "O55": [9.1, 6.54, 1.65], "O56": [6.46, 1.98, 4.42], "O57": [3.57, 7.89, 8.03], "O58": [6.77, 11.0, 7.45], "O59": [7.25, 10.69, 9.91], "O60": [-0.41, 5.33, 4.31], "O61": [6.95, 8.87, 6.12], "O62": [0.54, 2.3, 4.28], "O63": [9.04, 2.26, 5.99], "O65": [10.52, 11.09, 3.92], "O66": [6.73, 7.86, 2.13], "O67": [8.33, 1.86, 8.84], "O68": [8.71, 9.43, 1.06], "O70": [3.97, 2.69, 6.59], "O71": [4.74, 1.79, 2.63], "O74": [2.46, 5.6, 5.61], "O75": [2.95, -0.09, 0.89], "O76": [6.49, 5.1, 8.98], "O77": [4.99, 5.93, 2.69], "O78": [8.53, 7.97, 4.36], "O79": [1.06, 8.26, 8.5], "O80": [4.41, 0.56, 9.03], "O81": [0.46, 10.59, 1.1], "O82": [3.66, 10.34, 7.06], "O83": [1.98, -0.52, 3.28], "O84": [7.66, 5.38, 4.05], "O85": [5.22, 4.59, 5.27], "O86": [2.32, 6.16, 2.25], "O88": [5.76, 7.41, 4.64], "O89": [6.61, 2.61, 7.05], "O90": [5.68, 8.86, 8.31], "O91": [10.98, 4.54, 1.86], "O92": [6.56, 1.98, 0.17], "O93": [1.01, 1.15, 6.91], "O94": [8.05, 4.55, 0.52], "O95": [6.21, 10.48, 2.26], "O97": [2.61, 8.38, 0.08], "O98": [3.37, 7.82, 5.39], "O99": [9.29, 10.28, 6.79], "O101": [0.46, 8.24, 3.46], "O102": [9.56, 9.6, 9.32], "O104": [7.37, 7.98, 9.9], "O105": [3.39, 6.35, 10.17], "O106": [2.13, 10.69, 9.18], "O107": [10.55, 1.04, 9.05], "Au108": [1.57, 3.88, 5.11]}}, {"charge": "−3", "unpaired_electrons": 0, "carriers": "on or beside the defect", "lowest_of_the_charges_tried_at_fermi_levels": "above 2.56 eV", "formation_energy_in_r2scan_ev": 16.36, "correction_included_in_hse06_ev": 0.67, "bonds_of_the_added_Au": "O at 2.07, O at 2.08, O at 2.29, Hf at 3.13 Å", "other_minima": [{"uncorrected_energy_over_this_in_hse06_ev": 0.29, "unpaired_electrons": 0}], "unpaired_electrons_tried_in_either_method": [0, 2], "starts": {"HSE06": 2, "r²SCAN": 19}, "largest_force_ev_per_angstrom": 0.027, "relaxed_positions_of_atoms_that_moved_over_0.15_angstrom": {"Hf2": [1.27, 0.61, 4.89], "Hf3": [10.26, 1.82, 2.39], "Hf4": [7.14, 5.7, 2.17], "Hf5": [6.23, 1.52, 8.8], "Hf6": [9.15, 11.42, 10.59], "Hf8": [9.4, 4.02, 4.77], "Hf9": [2.88, 4.38, 9.31], "Hf10": [5.59, 4.31, 7.28], "Hf12": [2.97, 1.29, 7.7], "Hf14": [5.38, 6.83, 9.03], "Hf15": [3.74, 9.5, 9.23], "Hf16": [7.51, 6.73, 5.71], "Hf17": [6.71, 9.31, 0.7], "Hf18": [2.34, 4.0, 1.8], "Hf19": [4.9, 8.83, 6.33], "Hf20": [9.95, 4.42, 0.08], "Hf21": [1.76, 9.12, 1.92], "Hf22": [10.94, 6.52, 2.68], "Hf25": [0.37, 10.05, 8.07], "Hf26": [4.07, 6.08, 4.45], "Hf28": [1.95, 7.3, 6.66], "Hf29": [1.55, 1.0, 0.0], "Hf30": [9.16, 7.99, 10.8], "Hf31": [9.99, 2.55, 7.78], "Hf32": [4.5, 2.75, 4.43], "Hf33": [1.42, 6.99, 10.02], "Hf34": [4.08, 10.81, 3.05], "Hf35": [7.54, 1.0, 5.77], "O36": [5.95, 6.49, 7.03], "O37": [1.04, 9.57, 6.09], "O38": [8.12, 10.53, 4.43], "O39": [11.22, 7.8, 0.81], "O42": [8.5, 5.05, 6.41], "O43": [4.94, 8.6, 10.64], "O44": [1.67, 2.11, 1.73], "O45": [3.38, 12.07, 4.76], "O48": [3.3, 4.07, 3.56], "O49": [10.24, 2.4, 0.29], "O50": [2.09, 2.48, 9.23], "O53": [5.17, 10.01, 4.63], "O54": [4.04, 5.34, 8.03], "O55": [9.13, 6.52, 1.66], "O56": [6.43, 1.97, 4.4], "O57": [3.61, 7.89, 7.97], "O58": [6.79, 10.98, 7.44], "O59": [7.25, 10.67, 9.91], "O60": [-0.22, 5.32, 4.36], "O61": [6.98, 8.83, 6.12], "O63": [9.06, 2.24, 6.03], "O64": [1.34, 4.88, 10.61], "O65": [10.51, 11.06, 3.92], "O66": [6.76, 7.85, 2.12], "O67": [8.31, 1.86, 8.86], "O70": [3.98, 2.73, 6.55], "O71": [4.72, 1.77, 2.6], "O73": [10.78, 4.11, 6.51], "O74": [2.38, 5.73, 5.51], "O75": [2.94, -0.1, 0.93], "O76": [6.5, 5.05, 8.99], "O77": [5.01, 5.96, 2.68], "O78": [8.56, 7.95, 4.35], "O79": [1.13, 8.29, 8.5], "O80": [4.41, 0.54, 9.03], "O81": [0.45, 10.58, 1.14], "O82": [3.69, 10.36, 7.08], "O83": [1.97, -0.49, 3.31], "O84": [7.78, 5.34, 4.02], "O85": [5.2, 4.61, 5.26], "O86": [2.34, 6.19, 2.22], "O88": [5.79, 7.38, 4.64], "O89": [6.57, 2.58, 7.04], "O90": [5.7, 8.84, 8.3], "O91": [10.99, 4.56, 1.85], "O92": [6.53, 1.97, 0.17], "O93": [0.93, 1.06, 6.95], "O94": [8.04, 4.54, 0.54], "O95": [6.21, 10.46, 2.27], "O97": [2.62, 8.39, 0.09], "O98": [3.42, 7.9, 5.34], "O101": [0.5, 8.23, 3.48], "O102": [9.56, 9.58, 9.33], "O103": [4.86, 3.16, 8.99], "O104": [7.38, 7.96, 9.9], "O105": [3.38, 6.36, 10.15], "O106": [2.15, 10.7, 9.19], "O107": [10.55, 1.02, 9.07], "Au108": [2.1, 3.62, 6.37]}}]}